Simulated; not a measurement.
{"guest": "C", "face": "Al₃Sc(111)", "about": "C in place of Sc, from the face inwards. That bears on whether it gathers at the face of a growing film of Al3Sc, or is buried in it. The face was cut from the crystal with a = 4.09 Å, with Al and Sc outermost.", "method": "Plane-wave PAW DFT in VASP 6.6.1, with its usual datasets at 450 eV. rev-vdW-DF2 made the structures, from the proposals of the learned potential PET-MAD. RPBE, BEEF-vdW and r²SCAN+rVV10 are single points on those, with all lengths scaled to each one's own lattice. The face is an ideal one, in a small cell with no other defect, and energies are electronic unless they say otherwise. The slab is Al54Sc18, 12.0 Å thick with its lowest 24 atoms held, in a cell of 0.87 nm² by 25.3 Å. Its k-mesh is 2×2 shifted for structures and 4×4 shifted for energies, which are extrapolated from a Gaussian smearing of 0.2 eV, and have a dipole correction. The slab's runs have no spin, and each state was tested for a magnet from one start in rev-vdW-DF2. Against rev-vdW-DF2's, lengths are +1.1% in RPBE, +0.1% in BEEF-vdW, -0.3% in r²SCAN+rVV10. The guest is counted from CH4 less 2 H2, in the gas, and the atom that it replaces from solid Sc, which needn't be in equilibrium with this compound.", "search": "One Sc atom was replaced in each of 3 of its planes. At each site, PET-MAD relaxed 32 starts up to 1.5 Å off the site, and DFT the lowest one or two that stayed within 2.4 Å of it and left the other atoms on theirs. Any structure in which whole planes of the film had slid was set aside, even if lower, since these values are for the unfaulted film. The guest may be lower between the atoms, on top of the face, or where a neighbour has filled the site, none of which is sought here, and nor is any barrier.", "known_errors": ["Our check against measurements, mostly quoted ones, had only lone atoms in pure metals, with no halogen and only two on a lattice site. It added the interstitials' zero-point energies. For the deepest H's energy against the enthalpy of solution in the bulk, in 14 cases (H), rev-vdW-DF2 was off by a mean 0.11 eV (24% of their mean size), and by 21% in the changes between them, which met our mark. The first figure is 42% in RPBE, 52% in BEEF-vdW and 23% in r²SCAN+rVV10. For the face's state against the deepest, beside the enthalpy of segregation, in 15 cases (C, S, Si and H), rev-vdW-DF2 was off by a mean 0.29 eV (23% of their mean size), and by 56% in the changes between them, which missed our mark. The first figure is 25% in RPBE, 25% in BEEF-vdW and 30% in r²SCAN+rVV10. Those on a lattice site were off by 0.70 eV (50%) and 0.75 eV (79%), against measurements that we had marked beforehand as weak.", "In random samples, the differences between a case's states and tops moved by a mean 0.01 eV (1% of their mean size) and at most 0.10 eV, in 174 cases, with two more k-points each way in rev-vdW-DF2. Lone atoms' formation energies then moved by a mean 0.01 eV (1% of their mean size) and at most 0.14 eV, in 171 cases. The Bader charges' grid wasn't tested.", "Our DFT code, a second code with its own datasets, differed on the energies between states and tops by a mean 0.02 eV (1% of their mean size) and at most 0.14 eV, in 122 cases, and in r²SCAN+rVV10 by a mean 0.02 eV (1% of their mean size) and at most 0.15 eV, in 122 cases. It didn't repeat the formation energies.", "On lattice sites, a larger slab moved those differences in rev-vdW-DF2 by a mean 0.11 eV (13% of their mean size) and at most 0.53 eV, in 18 cases, and the formation energies by a mean 0.09 eV (5% of their mean size) and at most 0.59 eV, in 20 cases.", "Between the atoms, a larger slab moved those differences in rev-vdW-DF2 by a mean 0.08 eV (4% of their mean size) and at most 0.37 eV, in 9 cases, and the formation energies by a mean 0.05 eV (4% of their mean size) and at most 0.20 eV, in 9 cases.", "With three times the starts, on the same potential, 1 of 119 states and 1 of 15 tops were new or over 0.05 eV lower."], "sites": [{"site_under_the_outermost_atoms_Å": 0.2, "the_guest_lies": "beside or over the vacancy, rather than in it", "formation_energy_eV": {"rev-vdW-DF2": 4.02, "RPBE": 4.46, "BEEF-vdW": 4.24, "r²SCAN+rVV10": 4.44, "range": "0.44 eV, 10% of their mean size", "signs": "agree"}, "energy_over_that_at_4.9_Å_eV": {"rev-vdW-DF2": -0.49, "RPBE": -0.37, "BEEF-vdW": -0.52, "r²SCAN+rVV10": -0.49, "range": "0.15 eV, 32% of their mean size", "signs": "agree"}, "in_rev-vdW-DF2": {"move_off_the_site_Å": 1.91, "height_over_the_clean_face's_outermost_atoms_Å": -1.18, "nearest_neighbours_Å": {"Al": [1.99, 1.99, 2.04, 2.04], "Sc": [2.31]}, "bader_charge_e": -2.88, "largest_move_of_a_film_atom_Å": 0.17, "it_and_its_neighbours_Å": "C 0.00 0.00 -1.18; Al 1.71 0.05 -0.16; Al -0.80 1.51 -0.15; Al -1.65 -0.07 -2.38; Al 0.77 -1.46 -2.38; Sc 0.88 1.52 -2.68"}}, {"site_under_the_outermost_atoms_Å": 2.6, "the_guest_lies": "beside or over the vacancy, rather than in it", "formation_energy_eV": {"rev-vdW-DF2": 4.12, "RPBE": 4.46, "BEEF-vdW": 4.35, "r²SCAN+rVV10": 4.5, "range": "0.38 eV, 9% of their mean size", "signs": "agree"}, "energy_over_that_at_4.9_Å_eV": {"rev-vdW-DF2": -0.39, "RPBE": -0.37, "BEEF-vdW": -0.4, "r²SCAN+rVV10": -0.43, "range": "0.06 eV, 15% of their mean size", "signs": "agree"}, "in_rev-vdW-DF2": {"move_off_the_site_Å": 2.07, "height_over_the_clean_face's_outermost_atoms_Å": -1.34, "nearest_neighbours_Å": {"Al": [2.0, 2.0, 2.05, 2.05], "Sc": [2.12]}, "bader_charge_e": -2.87, "largest_move_of_a_film_atom_Å": 0.35, "it_and_its_neighbours_Å": "C 0.00 0.00 -1.34; Al -0.76 1.56 -0.35; Al 1.73 0.12 -0.35; Al 0.83 -1.38 -2.60; Al -1.62 0.03 -2.60; Sc -0.90 -1.56 -0.21"}}, {"site_under_the_outermost_atoms_Å": 4.9, "the_guest_lies": "beside or over the vacancy, rather than in it", "formation_energy_eV": {"rev-vdW-DF2": 4.51, "RPBE": 4.83, "BEEF-vdW": 4.75, "r²SCAN+rVV10": 4.94, "range": "0.43 eV, 9% of their mean size", "signs": "agree"}, "in_rev-vdW-DF2": {"move_off_the_site_Å": 2.0, "height_over_the_clean_face's_outermost_atoms_Å": -3.77, "nearest_neighbours_Å": {"Al": [2.01, 2.01, 2.01, 2.01], "Sc": [2.19]}, "bader_charge_e": -2.88, "largest_move_of_a_film_atom_Å": 0.11, "it_and_its_neighbours_Å": "C 0.00 0.00 -3.77; Al -1.61 0.03 -4.96; Al 0.83 -1.38 -4.96; Al 1.65 0.02 -2.62; Al -0.81 1.44 -2.62; Sc -0.89 -1.55 -2.50"}}], "doubts": ["Some of these results are doubtful; see the notes after them."], "notes_on_the_results": {"doubts": ["The state at 0.2 Å isn't the lowest that was found. A structure with one of the film's atoms moved by over 1.5 Å lies 0.29 eV lower, in rev-vdW-DF2 on the structures' mesh, and such structures weren't sought for themselves."]}, "run_times": ["rev-vdW-DF2 single points on a crystal at several volumes in VASP, 2 runs (2 to 4 atoms): 396 to 442 s each on 16 vCPUs (AMD EPYC).", "RPBE single points on a crystal at several volumes in VASP, 2 runs (2 to 4 atoms): 30 to 56 s each on 16 vCPUs (AMD EPYC).", "BEEF-vdW single points on a crystal at several volumes in VASP, 2 runs (2 to 4 atoms): 408 to 589 s each on 16 vCPUs (AMD EPYC).", "r²SCAN+rVV10 single points on a crystal at several volumes in VASP, 2 runs (2 to 4 atoms): 170 to 231 s each on 16 vCPUs (AMD EPYC).", "a search with the learned potential PET-MAD, 4 runs (72 atoms): 60 to 112 s each on 16 vCPUs (AMD EPYC).", "rev-vdW-DF2 relaxation of a slab in VASP, with the learned potential PET-MAD choosing the steps, 8 runs (72 atoms): 387 to 539 s each on 16 vCPUs (AMD EPYC).", "rev-vdW-DF2 single point on a slab in VASP, with Bader's charges by critic2, 4 runs (72 atoms): 544 to 941 s each on 16 vCPUs (AMD EPYC).", "RPBE, BEEF-vdW and r²SCAN+rVV10 single points on a slab in VASP, 4 runs (72 atoms): 1,875 to 4,373 s each on 16 vCPUs (AMD EPYC, Intel Xeon).", "rev-vdW-DF2 test for spin in VASP, 4 runs (72 atoms): 769 to 1,034 s each on 16 vCPUs (AMD EPYC).", "rev-vdW-DF2 relaxation of a molecule, and its single points in four functionals, in VASP, 2 runs (2 to 5 atoms): 132 to 153 s each on 16 vCPUs (AMD EPYC)."]}